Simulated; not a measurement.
{"formula": "VFe5Si4", "space_group": "P4/mmm", "property": "magnetic ground state among collinear orders", "method": {"name": "r²SCAN", "program": "dft", "known_error": "On metals of V to Ni other than oxides and halides in our tests, it told rightly whether a magnet has a net moment or is an antiferromagnet in 82 of 96, made strong magnets' net moments 14% too large on average, and gave moments to 13 of 22 that have no magnetic order. Its competing phases and elements may have used any of our builds. Put on one zero, their energies agreed within 0.13 meV per atom in nine of ten, but about one magnetic run in fifty ended in another state."}, "notes": ["The moments are spins alone, and a site's is that within a sphere whose radius is about 0.4 of its atom's shortest bond.", "A label such as Fe2 counts that element's sites, in the structure's order.", "The polarisation is averaged over about 0.1 eV.", "Moments that are too large can reverse the polarisation's sign, as they do in iron.", "r²SCAN puts the magnetic metals Cr, Fe and Co too low in energy beside many of their compounds, so one that has been made can seem unstable, most of all where that element is among its competing phases.", "In our tests r²SCAN made most magnetic metals' net moments too large, a few by over half. A weak moment can be several times too large, and even a large one may not be real."], "caution": "Some of these results are doubtful; see the notes after them.", "structure": {"cell": {"a": 2.735, "c": 13.994}, "sites": [["V", "1a", 0, 0, 0], ["Fe", "1d", 0.5, 0.5, 0.5], ["Fe", "2h", 0.5, 0.5, 0.1111], ["Fe", "2h", 0.5, 0.5, 0.3067], ["Si", "2g", 0, 0, 0.2063], ["Si", "2g", 0, 0, 0.4024]], "relaxed_in": "r²SCAN", "starting_structure": "a calculated one from the Alexandria database"}, "values": {"magnetic_order": "ferrimagnetic", "kind_of_order_is_decided_in_this_method": true, "net_moment_μB_per_formula_unit": 0.52, "magnetisation_T": 0.058, "site_moments_μB": {"V": 0.43, "Fe2": [0.91, -0.88], "Fe3": [0.07, -0.07]}, "spin_polarisation_at_fermi_level_percent": 14, "list_of_orders": [{"order": "spins opposed in all of the Fe2–Fe2 pairs at 2.73 Å, none at 3.12 Å and none at 10.83 Å (no moment on V)", "energy_meV_per_magnetic_atom": -15.9}, {"order": "spins opposed in all of the Fe2–Fe2 pairs at 2.73 Å, all at 3.12 Å and none at 10.83 Å (no moment on V)", "energy_meV_per_magnetic_atom": -5.8}, {"order": "spins opposed in none of the Fe2–V pairs at 2.48 Å, none of the Fe2–Fe2 pairs at 2.73 Å, none at 3.12 Å and all at 10.83 Å (0.6 μB on V and 0.2 μB on Fe)", "energy_meV_per_magnetic_atom": -0.4}, {"order": "parallel spins (0.6 μB on V and 0.1 μB on Fe)", "energy_meV_per_magnetic_atom": 0}]}, "ground_state": {"method": "r²SCAN", "program": "dft", "energy_above_hull_meV_per_atom": 79}, "notes_on_the_results": {"notes": ["By their coarse meshes of k-points, the list's energies can be several meV off.", "Spins are opposed in all of the Fe2–Fe2 pairs at 2.73 Å and in none at 3.11 Å.", "This is the lowest state found from 22 collinear starts. The list's distances and energies, per magnetic atom, are from rougher runs with fewer k-points, on the structure relaxed from parallel spins. The order that ends lowest has half of Fe2–V at 2.48 Å, all of Fe2–Fe2 at 2.73 Å, none at 3.12 Å and none at 10.83 Å opposed. With the two compared states relaxed and with the full k-points, this state lies 29 meV per magnetic atom below parallel spins. The list leaves out further states, from +1.6 up. The atoms that count as magnetic here are 2/5 of the Fe.", "In its magnetic order, a distortion shifts atoms by up to 0.01 Å, which is averaged out in the structure that is given."]}}